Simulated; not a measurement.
{"film": "Cu", "face": "Cu(111)", "precursor": "Cu(hfac)(vtms)", "co_reactants": ["HCHO"], "abbreviations": {"vtms": "vinyltrimethylsilane, SiC5H12", "Hhfac": "hexafluoroacetylacetone (enol), C5H2O2F6", "hfac": "hexafluoroacetylacetonate, C5HO2F6"}, "about": "A calculated cycle of thermal atomic layer deposition (ALD), in growth on one face of the film itself, so it says nothing of nucleation on another material. Its values are calculated, and use a measurement only where they say so. The precursor and the process may never have been tried, and volatility wasn't calculated. * marks an adsorbed species, (g) a gas and (s) a solid. Formulas show which atoms are joined, and no multiple bonds.", "caveat": "In rev-vdW-DF2's tests of this slab with Cl, CO and an adatom, a finer k-mesh than the energies' moved an energy of adsorption by up to 0.02 eV (1.4%), a wider cell (where the site was the same) by 0.03 eV (2.2%), and more held layers by 0.04 eV (3.0%), where the percentages are of those energies' mean size.", "series": ["Thermal ALD on Cu(111) with HCHO, in which the metal's precursor changes", "Thermal ALD on Cu(111) from Cu(hfac)(vtms), in which the co-reactant changes", "Thermal ALD from Cu(hfac)(vtms) and HCHO, in which the film or its face changes"], "method": {"slab": "The slab was cut from the crystal at rev-vdW-DF2's lattice (a = 3.608 Å), and is 6.2 Å thick, with its lowest 50% of atoms held.", "dft": "Plane-wave PAW DFT in our DFT code. Each adsorbed fragment and each step was calculated alone on a slab about 11 to 14 Å wide. Learned potentials proposed poses and paths, and rev-vdW-DF2 gave the structures and the adsorbates' harmonic vibrations. r²SCAN+rVV10, optB88-vdW and RPBE are single points on those. optB88-vdW is close kin to rev-vdW-DF2, so their agreement shows little. RPBE has no dispersion, and can leave a molecule unbound on those structures, which acts as a false barrier to its landing, so its kinetics means little for bulky precursors.", "network": "The steps were listed by rule: the loss of each ligand, the scissions of small fragments, chosen transfers of H and of ligands, and the ways to volatile products. A step outside that list may be faster. A metal complex or silane that any of our cycles doses is taken only in the pose in which it lands, even where a step makes it on the face. Some have a form that is lower by 0.2 to about 2 eV, so such a step can be far too slow. A larger ligand breaks down only by the one or two routes that a rough search with the learned potential PET-MAD found easiest, and takes H in one order. That choice matters: for one Ru precursor, adding other cycles' carbon fragments cut the growth 7 to 600 times, and the precursor's own deposition thousands of times.", "rates": "Harmonic transition-state theory, on the adsorbates' own modes less a saddle's lowest, with those under 50 cm⁻¹ raised to that, and ideal gases with their full entropy. There's no tunnelling, and equivalent paths count once. Diffusion and a molecule's landing in its adsorbed state are assumed to have no barrier. An atom joins or leaves a solid, with no barrier, as a bare adatom. On a flat face a lone one usually lies well above the solid, so the last ligand may leave more easily at a real step or island. A metal atom can also do so with one of the face's O, as at a kink, and in a further run with one halogen. Either can give etching, which may or may not be real. Where DFT's layers of a compound film's own elements, or of Al or Zn, gather into islands, atoms also pass straight between those and the solids, which can speed etching as well as growth, though a step's values are a lone adatom's. Other atoms first have to leave theirs.", "simulation": "Our own mean-field rate equations, with 15 sites a nm² and nothing fitted to measurements, ran from the clean face for up to 100 cycles. Residues can go on building up for thousands, so even a growth that isn't marked as still changing may later fall, or stop. By-products never return, one with a metal, Si or B but no C or H leaves no faster than its vapour pressure in that functional allows (where it isn't also a reactant, and the calculated solids and 100 Pa of O2 can make it up; RPBE's is often many powers of ten above the others', and can give false etching), and the face keeps its structure. In a cycle, residues stay on top and block the face, and a solid that their chemical potentials favour is only noted. The precursor was also run by itself, on the steps that all its cycles on this face share, and once more with its metal's carbides, nitrides, oxides and phosphides free to grow and one atomic layer of the film within reach. Any carbon of its own can also become graphite, with no barrier, in a third such run, and in no other. In those three its own O, and its N except on a nitride, are crowded as its other fragments are. No other solid has a surface of its own, so the model can miss the growth of an oxide that ends a real window. The cycles ended sooner only where they repeated exactly, or were very slow to integrate. Any others are marked as still changing if their deposit varied by over 5% plus 0.005 atoms a nm² in the last 30, unless they swing. A swing's mean can depend on the time steps. Bare foreign adatoms that are under 1e-20 a site name no solid, unless the face also holds islands of them, or bare carbon chains.", "crowding": "A fragment's binding weakens as in DFT's layers of it, or of one with the same two or more atoms other than H, and steeply beyond the densest, which a small cell can make too sharp for a large ligand. Any other, and NH3, is raised by the layer's spreading pressure times its van der Waals footprint, and if it's volatile by at most its binding. Any attraction in DFT's layers is left out, unless single atoms gather into islands. A gas with a calculated vapour pressure counts as volatile above 1e-4 Pa, a sharp switch that can itself start or stop the growth. Only this cycle's own layers lend their curves, so another cycle on this face may crowd the same fragment differently. A molecule that may lie on top of the layer takes almost no room, so one that evaporates slowly can pile up past a layer. A metal complex's saddle is raised as its reactants are, and any other by the mean of its two sides. There are no hydrogen bonds between unlike species, so NH3 and H2O are hindered too much. In 5678 of our rev-vdW-DF2 calculations of a fragment or a saddle in a layer of another, made after this rule was chosen, the mean rise was 0.52 eV, and 0.80 eV by this rule, whose mean error was 0.50 eV (77% of the rises' mean size). 40% of those layers were of O, CO, Cl or F, and 75% on pure metals. A full layer can jam, since a step's products need their whole size in it, which can give a false lack of growth. Growth can be very sensitive to those sizes: making one residue 7% smaller cut one cycle's a hundredfold, and giving fragments that differ only in H their own sizes, in place of one, moved some onsets by over 200 K, in several functionals alike. The model also assumes that H crowds only H, that bare metal atoms crowd only each other, that a co-reactant's own O, N, halogen, Si, B, Al or Zn species crowd only each other (but for O beside a halide or oxide precursor), and that all the rest crowd each other. In DFT's layers those groups do crowd each other. The assumption stands in for a real layer's defects and for reactions on top of it, so the groups' amounts can add up to more than a real face holds. One further run has a single group. Where a layer was calculated in two cells, and its lone fragment binds more strongly in the wider one than in the narrower, that gain is left out, as is any smaller repulsion."}, "checks_against_measurements": ["This model missed our pass mark against published processes (70% of each outcome right, and temperatures within 50 K, better than guessing their median and 75% in order). So did an earlier version, whose cases guided its changes. It ran at its own doses, on flat faces, and is fitted to no case, but wasn't built blind to any. Growth counted, self-limited or not, at any temperature that the paper tried, unless one foreign solid stayed favoured. The figures are rev-vdW-DF2's. Its new cases are too few for a pass. Of 6 processes that grew the metal, it grew it in 3, but all of those are just old cases with one more dose. In 6 that grew an oxide or a nitride, it grew no metal, but nothing else either. For 7 precursors, its temperatures of decomposition were a mean 219 K from the published ones (42% of the absolute temperature; +162 K with its sign), or 120 K (23%; +40 K) if their carbon can become graphite, against 85 K for guessing their median. Many of the published ones are only upper bounds, and one is disputed. On the old cases, which are no test of the changes, it grew the metal in 19 of the 24 that did (RPBE in 4, and rev-vdW-DF2 in 2 if every adsorbate crowds every other), and wrongly in 3 of the 11 that didn't. It was off by 78 K (16%; +58 K) in 18 lowest reported temperatures of growth, against 47 K for guessing, and by 267 K (50%; +255 K) in 8 of decomposition, or 126 K (24%; +37 K) with graphite, against 86 K. Temperatures outside 50 to 650 °C count as those ends, and without graphite 9 of the 15 precursors didn't decompose below 650 °C. Most of the processes that grew the metal burn the ligands of Ru, Rh or Ir, and none confirms the model's growth from a chloride, or of a silicide or an aluminide.", "The model also missed our pass mark on published processes for Co, Cu, Ni, Pt, W and four nitrides, with no silicide or aluminide among them. They were listed beforehand, but the model was then changed after runs on closely related cycles, and a few weren't calculated. In rev-vdW-DF2 it grew the metal in 13 of 15 that did (7 if every adsorbate crowds every other, and 4 in RPBE), though two of those were only a Cu precursor's own decomposition. The count stayed at 13 until more of nitrogen's steps were added, which made it 14, but that came after these results had been seen, so the gain is no test. It grew the metal in just 2 of 12 more that had been set aside as poorer tests. It grew a conducting nitride in 2 of 10 that did, and only from 450 °C. Of 28 that gave an oxide, another nitride or nothing, it wrongly grew the conductor in 11 (4 with that crowding), and nothing in 14. With O₂ or O₃ as the only co-reactant, all 12 processes of Co, Cu, Ni and W really gave oxides, but it gave the metal in 7. It was off by a mean 122 K (23% of the absolute temperature; +89 K with its sign) in 11 lowest reported temperatures of growth, most of all on the nitrides, against 79 K for guessing their median. In 11 temperatures of decomposition, many only bounds and none on Cu or Ni, it was off by 264 K (51%; +264 K), or 135 K (26%; +84 K) with graphite, against 66 K. Those figures count as 650 °C the 2 that didn't grow below that, and the 7 that didn't decompose (1 with graphite).", "Against the tabulated enthalpies of 26 whole reactions of 12 precursors (halides, carbonyls and RuO₄), for each molecule of precursor, the mean absolute error was 1.57 eV (47% of the mean size) in rev-vdW-DF2, 1.59 (47%) in r²SCAN+rVV10, 1.94 (57%) in optB88-vdW and 1.76 (52%) in RPBE. Every one was too far uphill in every method, so the methods' spread doesn't show this error. VASP repeated three of them in all but RPBE, and was a further 0.05 to 0.36 eV uphill (2% to 13% of the error). In rev-vdW-DF2, 93 differences between them of over 0.3 eV (5.1 on average) were 15% off, and 95% had the right sign. So rev-vdW-DF2 missed our pass mark (0.5 eV and 15%). For 3 that burn two precursors' ligands, the mean absolute error was 5.53 eV (8.9% of the mean size) in rev-vdW-DF2, 4.46 (7.1%) in r²SCAN+rVV10, 5.67 (9.1%) in optB88-vdW and 4.88 (7.8%) in RPBE. So rev-vdW-DF2 missed our pass mark (the same).", "Against 15 barriers of small molecules on Ru, Rh, Ir and NiAl, derived from measurements (three are those of functionals that match molecular beams, one of them RPBE), the mean absolute error was 0.41 eV (46% of the mean size) in rev-vdW-DF2, 0.50 (55%) in r²SCAN+rVV10, 0.35 (39%) in optB88-vdW and 0.16 (18%) in RPBE. On average rev-vdW-DF2 put the 7 from the gas 0.56 eV (77%) too low, the 5 splittings on the surface 0.29 eV (31%) too low and the 3 recombinations 0.28 eV (22%) too high. In rev-vdW-DF2, 29 differences between them of over 0.2 eV (0.87 on average) were 58% off, and 86% had the right sign. So rev-vdW-DF2 missed our pass mark (0.2 eV and 25%, with differences under 50% off and 85% right in sign). RPBE met it. Trends between faces are barely tested. No measured case had a halogen, a precursor or a large ligand, or was on Mo or a silicide.", "Against 9 binding energies of H, O and small molecules on Ru, Rh and Ir, derived from measurements, the mean absolute error was 0.33 eV (29% of the mean size) in rev-vdW-DF2, 0.49 (43%) in r²SCAN+rVV10, 0.33 (29%) in optB88-vdW and 0.29 (25%) in RPBE. In rev-vdW-DF2, all of them were too strong. RPBE's error is mostly that of NH₃ and two alkanes, which it binds too weakly or not at all. So rev-vdW-DF2 missed our pass mark (0.2 eV and 25%, with differences under 50% off and 85% right in sign). Trends between faces are barely tested. No measured case had a halogen, a precursor or a large ligand, or was on Mo or a compound."], "this_network": {"fragments": 82, "steps": {"with a saddle": 111, "with no saddle on their lowest proposed path": 1, "with an estimated top": 3, "dropped, since a fragment of theirs falls apart by itself": 1}, "layers": 14}, "how_steps_are_given": "All are for the bare face, and count from reactants that lie apart, so crowding changes them. A rate is the constant times each reactant's coverage, and a landing's is for one site at its dose's pressure. The lists of fastest steps rank only scissions, chosen transfers and desorption, and not additions or most other reverse steps, which may be faster.", "cycle": {"simulation": "rev-vdW-DF2's at 250 °C", "outcome": "self-limited growth, with solid C favoured", "its last cycle's balance for each Cu atom, to two figures, without traces but with side reactions, which an endless supply of gas can make huge": "1.9 Cu(hfac)(vtms)(g) + 0.21 HCHO(g) → Cu(s) + 0.93 Cu(hfac)2(g) + 1.9 vtms(g) + 0.21 CO(g) + 0.35 HF(g)", "route": "One closed route along that cycle's net flows, for one unit of Cu. Others run beside it, so its net reaction needn't be the balance. On balance this route takes up no HCHO.", "net": {"reaction": "2 Cu(hfac)(vtms)(g) → Cu(s) + Cu(hfac)2(g) + 2 vtms(g)", "electronic energy, and free energy at 200, 300 and 400 °C with each gas at 1 bar, in eV": {"rev-vdW-DF2": [0.99, 0.09, -0.08, -0.25], "r²SCAN+rVV10": [0.8, -0.1, -0.27, -0.44], "optB88-vdW": [1.0, 0.11, -0.07, -0.23], "RPBE": [0.76, -0.14, -0.31, -0.48]}, "by_other_methods": {"about": "Enthalpy at 298 K, partly from measurement. The gases and the solid's free atoms are in each method, in Gaussians, with rev-vdW-DF2's vibrations. It has no spin–orbit coupling, whose lowering of a heavy atom would put deposition further downhill. No rate or simulation uses it. Against the tabulated enthalpies of 12 reductions of gaseous halides and oxides by H₂, the mean absolute error was 0.46 eV (20% of the mean size) in ωB97M-V, 0.55 (23%) in ωB97M(2) and 0.35 (15%) in CCSD(T). So ωB97M-V missed our pass mark (0.5 eV and 15%). On the 26 reactions by which the slabs' methods were checked, the mean absolute error was 0.72 eV (21% of the mean size) in ωB97M-V, 0.85 (25%) in ωB97M(2) and 0.32 (9.4%) in CCSD(T). On the 3 that burn ligands, the mean absolute error was 1.68 eV (2.7% of the mean size) in ωB97M-V, 1.68 (2.7%) in ωB97M(2) and 0.32 (2.1%) in CCSD(T) (on the 1 that gave a value). No scored case had Rh or Ir.", "enthalpy_at_25_°C_eV": {"ωB97M-V": 0.63, "ωB97M(2)": 1.53}}}, "doses": [{"dose": "Cu(hfac)(vtms)", "sum": "2 Cu(hfac)(vtms)(g) → Cu(s) + Cu(hfac)2(g) + 2 vtms(g)", "steps": [{"step": "Cu(hfac)(vtms)(g) → Cu(hfac)(vtms)*", "times": "2", "rev-vdW-DF2": [-1.21, 0.0, 3.6, 3.6, 3.5], "r²SCAN+rVV10": [-1.69, 0.0, 3.6, 3.6, 3.5], "optB88-vdW": [-1.57, 0.0, 3.6, 3.6, 3.5], "RPBE": [0.81, 0.81, -10.1, -8.4, -7.2]}, {"step": "Cu(hfac)(vtms)* → Cu(vtms)* + hfac*", "times": "2", "rev-vdW-DF2": [0.3, 0.3, 10.7, 11.3, 11.7], "r²SCAN+rVV10": [0.18, 0.18, 11.9, 12.1, 12.2], "optB88-vdW": [0.41, 0.41, 9.4, 10.3, 10.9], "RPBE": [0.07, 0.07, 12.7, 12.7, 12.8], "bonds_at_the_saddle": "Cu–O 2.42 Å", "log10_prefactor": 13.9}, {"step": "Cu(vtms)* → Cu* + vtms*", "times": "2", "note": "Its top is the highest of several saddles.", "rev-vdW-DF2": [0.73, 0.81, 4.4, 5.9, 7.0], "r²SCAN+rVV10": [0.72, 0.84, 4.2, 5.7, 6.8], "optB88-vdW": [0.73, 0.79, 4.7, 6.2, 7.2], "RPBE": [1.13, 1.13, 0.9, 3.1, 4.6], "bonds_at_the_saddle": "Cu–C 3.09 Å", "log10_prefactor": 13.1}, {"step": "Cu* + hfac* → Cu(hfac)*", "rev-vdW-DF2": [-0.62, 0.06, 11.7, 11.8, 11.9], "r²SCAN+rVV10": [-0.56, 0.12, 11.2, 11.4, 11.5], "optB88-vdW": [-0.59, 0.04, 12.0, 12.1, 12.1], "RPBE": [-1.07, 0.0, 12.4, 12.4, 12.4], "bonds_at_the_saddle": "Cu–O 3.89 Å", "log10_prefactor": 12.4}, {"step": "Cu(hfac)* + hfac* → Cu(hfac)2*", "rev-vdW-DF2": [-0.04, 0.06, 11.8, 11.9, 12.0], "r²SCAN+rVV10": [0.01, 0.12, 11.1, 11.3, 11.5], "optB88-vdW": [-0.16, 0.0, 13.0, 12.9, 12.8], "RPBE": [0.17, 0.21, 10.1, 10.5, 10.8], "bonds_at_the_saddle": "Cu–O 2.46 Å", "log10_prefactor": 12.4}, {"step": "Cu(hfac)2* → Cu(hfac)2(g)", "rev-vdW-DF2": [1.65, 1.65, 0.3, 3.3, 5.3], "r²SCAN+rVV10": [2.08, 2.08, -4.2, -0.5, 2.1], "optB88-vdW": [2.04, 2.04, -3.8, -0.1, 2.4], "RPBE": [-0.42, 0.0, 13.0, 13.1, 13.1], "log10_prefactor": 17.8}, {"step": "vtms* → vtms(g)", "times": "2", "rev-vdW-DF2": [0.59, 0.59, 11.5, 12.5, 13.1], "r²SCAN+rVV10": [0.9, 0.9, 8.2, 9.7, 10.8], "optB88-vdW": [0.66, 0.66, 10.7, 11.8, 12.6], "RPBE": [-0.61, 0.0, 13.0, 13.1, 13.1], "log10_prefactor": 17.7}, {"step": "Cu* → Cu(s)", "reaction_energy_eV": {"rev-vdW-DF2": -0.81, "r²SCAN+rVV10": -0.97, "optB88-vdW": -0.76, "RPBE": -0.7}}]}]}, "competing_reactions": {"fastest_steps_of_each_reactant_and_ligand": {"Cu(hfac)(vtms)*": [{"step": "Cu(hfac)(vtms)* → Cu(vtms)* + hfac*", "values": "as above"}, {"step": "Cu(hfac)(vtms)* → Cu(hfac)(vtms)(g)", "rev-vdW-DF2": [1.21, 1.21, 5.1, 7.3, 8.7], "r²SCAN+rVV10": [1.69, 1.69, 0.1, 3.1, 5.2], "optB88-vdW": [1.57, 1.57, 1.3, 4.1, 6.0], "RPBE": [-0.81, 0.0, 13.0, 13.1, 13.1], "log10_prefactor": 17.9}, {"step": "Cu(hfac)(vtms)* + H* → Cu(vtms)* + Hhfac*", "note": "Its top is the highest of several saddles.", "rev-vdW-DF2": [0.4, 0.88, 4.7, 6.2, 7.3], "r²SCAN+rVV10": [0.72, 1.07, 2.7, 4.6, 5.9], "optB88-vdW": [0.51, 0.93, 4.1, 5.7, 6.9], "RPBE": [-0.31, 0.8, 5.5, 6.9, 7.9], "bonds_at_the_saddle": "Cu–O 2.01 Å, O–H 1.31 Å", "log10_prefactor": 14.0}], "HCHO*": [{"step": "HCHO* → HCHO(g)", "rev-vdW-DF2": [0.29, 0.29, 13.0, 13.1, 13.1], "r²SCAN+rVV10": [0.6, 0.6, 10.8, 11.7, 12.4], "optB88-vdW": [0.3, 0.3, 13.0, 13.1, 13.1], "RPBE": [-0.42, 0.0, 13.0, 13.1, 13.1], "log10_prefactor": 15.7}, {"step": "HCHO* → HCO* + H*", "rev-vdW-DF2": [0.26, 0.75, 6.8, 7.9, 8.7], "r²SCAN+rVV10": [0.2, 0.76, 6.7, 7.8, 8.7], "optB88-vdW": [0.29, 0.81, 6.1, 7.4, 8.3], "RPBE": [0.2, 0.72, 7.1, 8.2, 9.0], "bonds_at_the_saddle": "C–H 1.57 Å", "log10_prefactor": 14.5}, {"step": "HCHO* → CH2* + O*", "rev-vdW-DF2": [0.45, 1.27, -0.3, 1.9, 3.5], "r²SCAN+rVV10": [0.2, 1.19, 0.5, 2.6, 4.1], "optB88-vdW": [0.48, 1.29, -0.5, 1.8, 3.4], "RPBE": [0.58, 1.37, -1.4, 1.0, 2.7], "bonds_at_the_saddle": "C–O 2.01 Å", "log10_prefactor": 13.1}], "vtms*": [{"step": "vtms* → vtms(g)", "values": "as above"}, {"step": "vtms* → Si(CH3)3* + CH2CH*", "rev-vdW-DF2": [0.44, 0.88, 2.6, 4.2, 5.4], "r²SCAN+rVV10": [0.26, 0.8, 3.5, 5.0, 6.0], "optB88-vdW": [0.54, 0.97, 1.7, 3.5, 4.7], "RPBE": [0.67, 1.17, -0.5, 1.6, 3.2], "bonds_at_the_saddle": "C–Si 2.49 Å", "log10_prefactor": 12.0}, {"step": "vtms* → Si(CH3)2(CHCH2)* + CH3*", "rev-vdW-DF2": [0.35, 1.42, -2.9, -0.3, 1.5], "r²SCAN+rVV10": [0.13, 1.32, -1.9, 0.6, 2.3], "optB88-vdW": [0.47, 1.54, -4.2, -1.4, 0.6], "RPBE": [0.72, 1.84, -7.4, -4.0, -1.7], "bonds_at_the_saddle": "Si–C 2.25 Å", "log10_prefactor": 12.2}], "hfac*": [{"step": "hfac* → CF2C(O)CHC(CF3)O* + F*", "rev-vdW-DF2": [0.14, 0.92, 3.3, 4.9, 6.0], "r²SCAN+rVV10": [-0.16, 0.85, 4.0, 5.5, 6.5], "optB88-vdW": [0.12, 0.87, 3.8, 5.3, 6.4], "RPBE": [0.69, 1.33, -1.2, 1.2, 2.9], "bonds_at_the_saddle": "C–F 1.93 Å", "log10_prefactor": 13.0}, {"step": "hfac* → CF3C(O)CC(CF3)O* + H*", "rev-vdW-DF2": [0.37, 1.15, 1.7, 3.6, 4.9], "r²SCAN+rVV10": [0.22, 1.15, 1.8, 3.6, 4.9], "optB88-vdW": [0.46, 1.26, 0.6, 2.6, 4.1], "RPBE": [0.62, 1.3, 0.2, 2.3, 3.8], "bonds_at_the_saddle": "C–H 1.70 Å", "log10_prefactor": 13.7}]}, "the_precursor_alone": {"gases_given_off_less_taken_up_per_nm2": {"Cu(hfac)(vtms)(g)": -3.3, "vtms(g)": 3.3, "HF(g)": 2.0, "Cu(hfac)2(g)": 0.3, "C2H2(g)": 0.24, "Hhfac(g)": 0.067, "H2(g)": 0.0099}, "left_on_each_nm2": {"CF3C(O)CC(CF3)O*": 2.1, "F*": 1.2, "CCO*": 1.1}, "one_of_its_routes": "Cu(hfac)(vtms)(g) → 1/2 Cu(s) + 1/2 Cu(hfac)2(g) + vtms(g)", "steps": [{"step": "Cu(hfac)(vtms)(g) → Cu(hfac)(vtms)*", "values": "as above"}, {"step": "Cu(hfac)(vtms)* → Cu(vtms)* + hfac*", "values": "as above"}, {"step": "Cu(vtms)* → Cu* + vtms*", "values": "as above"}, {"step": "Cu* + hfac* → Cu(hfac)*", "times": "1/2", "values": "as above"}, {"step": "Cu(hfac)* + hfac* → Cu(hfac)2*", "times": "1/2", "values": "as above"}, {"step": "Cu(hfac)2* → Cu(hfac)2(g)", "times": "1/2", "values": "as above"}, {"step": "vtms* → vtms(g)", "values": "as above"}, {"step": "Cu* → Cu(s)", "times": "1/2", "values": "as above"}]}, "by_thermodynamics": {"Cu(hfac)(vtms)": {"reaction": "Cu(hfac)(vtms)(g) → SiO2(s) + Cu(s) + 33/4 C(s) + 7/4 CH4(g) + 6 HF(g)", "electronic energy, and free energy at 200, 300 and 400 °C with each gas at 1 bar, in eV": {"rev-vdW-DF2": [-8.85, -13.02, -13.82, -14.61], "r²SCAN+rVV10": [-8.83, -13.0, -13.8, -14.59], "optB88-vdW": [-8.92, -13.08, -13.89, -14.68], "RPBE": [-7.66, -11.83, -12.64, -13.43]}}, "HCHO": {"reaction": "HCHO(g) → 1/2 CO2(g) + 1/2 CH4(g)", "electronic energy, and free energy at 200, 300 and 400 °C with each gas at 1 bar, in eV": {"rev-vdW-DF2": [-1.35, -1.21, -1.19, -1.17], "r²SCAN+rVV10": [-1.45, -1.31, -1.29, -1.28], "optB88-vdW": [-1.33, -1.19, -1.17, -1.15], "RPBE": [-1.36, -1.22, -1.21, -1.19]}}}, "decomposition_in_the_gas": {"method": "Single points in Gaussian bases in our DFT code, on PBE0-D3(BJ) structures, for the single steps that a search with the learned potential OrbMol-v2 found likeliest. Saddles have transition-state theory's rates, and bonds that break without one a ceiling, from rejoining at every collision. Surfaces, chains and routes of several steps aren't counted, and can be far faster. Against 5 measured rates of silanes' and aluminium alkyls' eliminations at high pressure, the rates were off by a mean factor of 18.1 in ωB97M-V, 19.8 in PBE0-D3(BJ) and 86.0 in r²SCAN-D4. So ωB97M-V missed our pass mark (tenfold, with differences under 50% off and 85% right in sign). No transition metal's rate was checked, nor the slowing at low pressure. These rates aren't in the simulation.", "Cu(hfac)(vtms)": {"fastest_at_400_°C": "Cu(hfac)(vtms) → Cu(hfac) + vtms", "log10 of a ceiling on the calculated channels' forward rate per second at 200, 300 and 400 °C": {"ωB97M-V": [1.1, 4.4, 6.4], "PBE0-D3(BJ)": [-0.4, 3.1, 5.6], "r²SCAN-D4": [-4.1, 0.1, 3.0], "ωB97M(2)": [-2.0, 1.8, 4.5], "CCSD(T)": [-1.2, 2.4, 5.0]}}, "HCHO": {"fastest_at_400_°C": "HCHO → CO + H2", "log10 of the calculated channels' forward rate per second at 200, 300 and 400 °C": {"ωB97M-V": [-27.2, -20.6, -16.0], "PBE0-D3(BJ)": [-26.6, -20.1, -15.5], "r²SCAN-D4": [-25.1, -18.9, -14.5], "ωB97M(2)": [-28.1, -21.3, -16.5], "CCSD(T)": [-27.1, -20.5, -15.9]}}}}, "simulated_growth": {"RPBE": {"at_400_°C_where_the_cycles_give_no_growth": {"left_on_each_nm2": {}}}}, "one_simulated_cycle": {"about": "Only the largest amounts are given.", "doses": [{"dose": "Cu(hfac)(vtms)", "gases_given_off_less_taken_up": {"Cu(hfac)(vtms)(g)": -0.68, "vtms(g)": 0.68, "Cu(hfac)2(g)": 0.29, "HF(g)": 0.064}, "left_after_its_purge": {"CCO*": 5.0, "CF3C(O)CC(CF3)O*": 1.2, "F*": 0.36, "CF*": 0.23}}, {"dose": "HCHO", "gases_given_off_less_taken_up": {"CO(g)": 0.073, "HCHO(g)": -0.073, "HF(g)": 0.059, "Cu(hfac)2(g)": 0.036, "C2H2(g)": 0.0051}, "left_after_its_purge": {"CCO*": 5.1, "CF3C(O)CC(CF3)O*": 1.1, "F*": 0.37, "CF*": 0.23}}], "atoms_still_piling_up_in_each_cycle": {"C": 0.033}}}